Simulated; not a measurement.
{"formula": "C3H2F3N3S", "space_group": "P2_1/c", "property": "Bader charges", "method": {"name": "r²SCAN+rVV10, with Bader's analysis of the density", "program": "our DFT code", "known_error": "In our tests on over 100 crystals, our DFT code's and VASP's mean charges of an element differed by 0.01 e in the median, and by about 0.3 e at most, in perchlorates, where our DFT code's match a calculation with all the electrons."}, "notes": ["Sites are numbered by element in the order of the structure's list, and are given only where an element's atoms differ by 0.05 e or more.", "A Bader charge is not an oxidation state: in a salt it's usually smaller, and in an alloy it also counts how the atoms share the space.", "Our own script averages the atoms' charges, and gives any maximum of the density on a bond between two like atoms of a non-metal or metalloid to those atoms.", "The remaining notes are on the crystal's structure and ground state.", "In a crystal of molecules, the gap in r²SCAN+rVV10 was typically 35 to 45% narrower than by G₀W₀ in our tests."], "values": {"mean_charges_e": {"C": 1.17, "H": 0.51, "N": -0.94, "S": 0.31, "F": -0.67}, "charges_of_unlike_sites_e": {"C1": 1.09, "C2": 0.51, "C3": 1.91, "N1": -1.34, "N2": -0.72, "N3": -0.76}, "mean_basin_volumes_Å3": {"C": 5.9, "H": 2.6, "N": 14.8, "S": 25.9, "F": 15.2}}, "structure": {"cell": {"a": 8.686, "b": 6.993, "c": 10.678, "beta": 117.59}, "sites": [["C", "4e", 0.1393, 0.2082, 0.4549], ["C", "4e", 0.2579, 0.007, 0.087], ["C", "4e", 0.3536, 0.6704, 0.6585], ["H", "4e", 0.0175, 0.545, 0.8844], ["H", "4e", 0.117, 0.0549, 0.2854], ["N", "4e", 0.0859, 0.0621, 0.3665], ["N", "4e", 0.101, 0.2325, 0.5611], ["N", "4e", 0.1703, 0.1063, 0.1346], ["S", "4e", 0.2665, 0.1056, 0.9419], ["F", "4e", 0.2787, 0.7413, 0.2274], ["F", "4e", 0.362, 0.7069, 0.0653], ["F", "4e", 0.4809, 0.1312, 0.7454]], "relaxed_in": "r²SCAN+rVV10", "starting_structure": "a measured one from the Crystallography Open Database"}, "ground_state": {"method": "r²SCAN+rVV10", "program": "our DFT code", "energy_above_hull_meV_per_atom": 232, "magnetic_order": "none"}, "notes_on_the_results": {"notes": ["The basins leave out 3% of the cell, where the density is under 0.001 electrons per bohr³.", "The remaining notes are on the crystal's structure and ground state.", "Its volume ends 6% smaller than in the measured structure from which it began. The calculation leaves out thermal and zero-point expansion."]}, "run_times": {"this_property": ["Our DFT code, r²SCAN+rVV10 single point with Bader charges (48 atoms, 72 k-points): 32 s on 16 vCPUs (AMD EPYC)."]}}